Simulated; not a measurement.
{"formula": "Rb4As3", "space_group": "Cmcm", "property": "effective masses", "method": {"name": "r²SCAN+rVV10 without spin–orbit coupling or phonons, as the bare bands' conductivity masses, averaged over each edge's carriers at 300 K", "program": "The DFT code and BoltzTraP2 26.3.1", "known_error": "We have no test on magnets, whose masses depend strongly on the functional."}, "notes": ["A carrier's mass is the harmonic mean over directions.", "The distance to the next band is the least at one k-point, among the states within 0.1 eV of the edge.", "The masses are averaged over magnetic domains.", "The moments are held in their order, which a real crystal may have lost at 300 K. Another order, even of nearly the same energy, can halve or double a heavy mass.", "The remaining notes are on the crystal's structure and ground state.", "r²SCAN+rVV10 can choose the wrong magnetic order, or give one to a crystal that really has none."], "caution": "Some of these results are doubtful; see the notes after them.", "values": {"electron_mass_mₑ": 1.1, "electron_masses_by_direction_mₑ": {"along a": 0.47, "along c": 1.8, "along b": 41}, "electron_density_of_states_mass_mₑ": 3.1, "effective_density_of_conduction_states_at_300_K_per_cm3": 1.4e+20, "distance_to_the_next_conduction_band_of_its_spin_eV": 0.0, "hole_mass_mₑ": 2.8, "hole_masses_by_direction_mₑ": {"along c": 1.3, "along b": 5.3, "along a": 9.5}, "hole_density_of_states_mass_mₑ": 3.0, "effective_density_of_valence_states_at_300_K_per_cm3": 1.3e+20, "distance_to_the_next_valence_band_of_its_spin_eV": 0.02}, "structure": {"cell": {"a": 5.354, "b": 11.934, "c": 15.765}, "sites": [["Rb", "4a", 0, 0, 0], ["Rb", "4c", 0, 0.0241, 0.25], ["Rb", "8f", 0, 0.3096, 0.1096], ["As", "4c", 0, 0.7226, 0.25], ["As", "8f", 0, 0.3835, 0.6196]], "relaxed_in": "r²SCAN+rVV10", "starting_structure": "a calculated one, made by putting other elements into a structure from the Materials Project or the Crystallography Open Database and relaxing it with the learned potential PET-OMat"}, "ground_state": {"method": "r²SCAN+rVV10", "program": "dft", "energy_above_hull_meV_per_atom": 3, "magnetic_order": "antiferromagnetic"}, "notes_on_the_results": {"notes": ["The gap of these bands, 0.31 eV, is well under HSE06's, 0.71, so their edges may be other states than the real ones, or have other shapes.", "The magnetic cell is twice as large as the crystal's primitive cell. That folds the bands, so the next band can be the same one, brought from another wavevector.", "The remaining notes are on the crystal's structure and ground state.", "In r²SCAN+rVV10, a gap as narrow as this crystal's is often half the real one, or less."]}, "run_times": {"this_property": ["r²SCAN+rVV10 single point with band energies, 7 runs (28 atoms, 40 k-points, spin-polarised): from 15 s (bands at 1 k-point) to 7.0 min (bands at 320 k-points) on 16 vCPUs, summing to 20 min.", "BoltzTraP2, band interpolation and Boltzmann transport (28 atoms, 10 bands, 637 irreducible k-points): 16 s on 4 vCPUs (AMD EPYC).", "Together these used 5.3 vCPU-hours."]}}